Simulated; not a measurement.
{"formula": "Pd2IrO6", "space_group": "Pnnm", "property": "magnetic ground state among collinear orders", "method": {"name": "r²SCAN", "program": "The DFT code, and the DFT code for spin–orbit coupling, in r²SCAN's locally collinear form", "known_error": "On oxides and halides that come out as metals without a U in our tests, it told rightly whether a magnet has a net moment or is an antiferromagnet in 25 of 44, and gave moments to 32 of 38 that have no magnetic order. Its competing phases and elements may have used any of our builds. Put on one zero, their energies agreed within 0.13 meV per atom in nine of ten, but about one magnetic run in fifty ended in another state."}, "notes": ["The moments are spins alone, and a site's is that within a sphere whose radius is about 0.4 of its atom's shortest bond. That holds only a third to three quarters of a 4d or 5d ion's spin.", "A label such as O1 counts that element's sites, in the structure's order.", "The values with spin–orbit coupling rest on a further run, with no atom moved and the spins started along c. All the others leave it out.", "Without a U, r²SCAN can turn an insulating oxide or halide with moments into a metal.", "The magnetic orders were compared without spin–orbit coupling, which is strong on Ir, and can change which is lowest.", "r²SCAN can give a metal moments that are too large, or that the real one lacks, and can choose the wrong order."], "caution": "Some of these results are doubtful; see the notes after them.", "structure": {"cell": {"a": 4.442, "b": 4.605, "c": 9.341}, "sites": [["Pd", "4e", 0, 0, 0.3335], ["Ir", "2a", 0, 0, 0], ["O", "4g", 0.2623, 0.3347, 0], ["O", "8h", 0.2307, 0.8483, 0.1649]], "relaxed_in": "r²SCAN", "starting_structure": "a calculated one from the Alexandria database"}, "values": {"magnetic_order": "ferromagnetic", "kind_of_order_is_decided_in_this_method": false, "net_moment_μB_per_formula_unit": 1.0, "magnetisation_T": 0.12, "site_moments_μB": {"Pd": -0.05, "Ir": 0.44, "O1": 0.09, "O2": 0.07}, "spin_polarisation_at_fermi_level_percent": -77, "with_spin_orbit": {"sizes_of_spin_moments_μB": {"Ir": 0.41}, "net_spin_moment_μB_per_formula_unit": 0.92}, "without_it_on_the_same_k_points": {"sizes_of_spin_moments_μB": {"Ir": 0.46}, "net_spin_moment_μB_per_formula_unit": 1.0}, "list_of_orders_from_another_structure_or_filling": [{"order": "spins opposed in half of the Ir–Ir pairs at 4.53 Å and half at 5.71 Å (0.6 μB on Ir)", "energy_meV_per_magnetic_atom": -2.1}, {"order": "spins opposed in none of the Ir–Ir pairs at 4.53 Å and all at 5.71 Å (0.6 μB on Ir)", "energy_meV_per_magnetic_atom": -2.0}, {"order": "spins opposed in none of the Ir–Ir pairs at 4.53 Å and half at 5.71 Å (0.6 μB on Ir)", "energy_meV_per_magnetic_atom": -0.5}, {"order": "spins opposed in all of the Ir–Ir pairs at 4.53 Å and half at 5.71 Å (0.6 μB on Ir)", "energy_meV_per_magnetic_atom": 0.0}, {"order": "parallel spins (0.6 μB on Ir)", "energy_meV_per_magnetic_atom": 0}]}, "ground_state": {"method": "r²SCAN", "program": "The DFT code, and the DFT code for spin–orbit coupling, in r²SCAN's locally collinear form", "energy_above_hull_meV_per_atom": 0}, "notes_on_the_results": {"notes": ["By their coarse meshes of k-points, the list's energies can be several meV off.", "The runs in the list of orders had another structure, spin state or filling of the orbitals than the ground state, so their energies don't measure the coupling of its spins.", "The polarisation is averaged over about 0.1 eV, and is negative since it favours the minority spin.", "The crystal's relaxation began in space group P4_2/mnm with 18 atoms in the primitive cell, and didn't keep that symmetry.", "The magnetic order is undecided, since the lowest states are too close to rank with confidence. One of them has opposed spins and no net moment, and the values are for another.", "No state is clearly lower than this one, of those found from 12 collinear starts. The list's distances and energies, per Ir, are from rougher runs with fewer k-points, on the structure to which parallel spins first relaxed. With the two compared states relaxed and with the full k-points, the best other state lies 0.2 meV per Ir lower. That is so slight that parallel spins are shown by convention. The list leaves out the state without moments, which lies at +141.", "Parallel spins gain 108 meV per Ir by a distortion that changes the crystal's symmetry, to which an opposed order led, and the comparison allows for that.", "The majority spin has a gap of 0.22 eV, with the Fermi level within 0.05 eV of its upper edge.", "With spin–orbit coupling, Ir's spin density can point many ways within each atom, and r²SCAN has no unique form for that. The run with it takes the locally collinear form, which follows the spin's direction at each point. The gap and Ir's spin can depend strongly on that choice, and on the code. The projected form, which is the DFT code's default and takes only the spin along one axis, tends to give narrower gaps, and the multicollinear form wider ones. None is known to be the most accurate.", "The integral of the spin density's size, whatever its direction, is 1.27 μB per formula unit with the coupling and 1.39 without it."]}}